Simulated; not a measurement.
{"formula": "La2MnCuAs2O2", "space_group": "P-4m2", "property": "plasma frequency and Fermi velocity", "method": {"name": "r²SCAN", "program": "The DFT code and BoltzTraP2 26.3.1", "known_error": "In our tests on 28 metals, its plasma frequencies missed the measured ones by 13% in the median and were mostly too high, most of all in the magnets Fe and FeSn, at 1.7 and 2.6 times the measured."}, "notes": ["BoltzTraP2 interpolated the bands from 324 irreducible k-points. The sums over the Fermi surface are at 300 K, without spin–orbit coupling. The plasma frequency is Drude's, unscreened. All electrons are taken to have one mean free path λ, which isn't calculated. Correlations that make electrons heavier are left out.", "These are the figures of the magnetic order that is given, and can change much with that order.", "The remaining notes are on the crystal's structure and ground state.", "r²SCAN can give a metal moments that are too large, or that the real one lacks, and can choose the wrong order."], "caution": "The crystal's structure or ground state is in some doubt; see the notes after the results.", "structure": {"cell": {"a": 4.099, "c": 8.883}, "sites": [["La", "2g", 0, 0.5, 0.3636], ["Mn", "1a", 0, 0, 0], ["Cu", "1b", 0.5, 0.5, 0], ["As", "2g", 0, 0.5, 0.8411], ["O", "1c", 0.5, 0.5, 0.5], ["O", "1d", 0, 0, 0.5]], "relaxed_in": "r²SCAN", "starting_structure": "a calculated one from the Open Quantum Materials Database"}, "values": {"plasma_frequency_eV": 2.14, "rms_fermi_velocity_1e5_m_per_s": 3.78, "resistivity_times_mean_free_path_1e-16_ohm_m2": 42.5, "lowest_plasma_frequency_eV": 0.72, "highest_plasma_frequency_eV": 2.58, "resistivity_times_mean_free_path_along_best_axis_1e-16_ohm_m2": 29.9, "resistivity_times_mean_free_path_along_worst_axis_1e-16_ohm_m2": 270, "spin_polarisation_of_current_percent": 100}, "ground_state": {"method": "r²SCAN", "program": "dft", "energy_above_hull_meV_per_atom": 0, "magnetic_order": "ferromagnetic", "kind_of_order_is_decided_in_this_method": false}, "notes_on_the_results": {"notes": ["The plasma frequency is 2.58 eV in the ab plane and 0.72 along c, with a root mean square of 2.14.", "The resistivity times λ is 29.9 × 10⁻¹⁶ Ω m² in the ab plane and 270 along c, with a harmonic mean of 42.5.", "The mean plasma frequency is 2.14 eV for the majority spin and 0.00 eV for the minority spin, which add in squares. In these sums the two spins have 0.23 and 0.00 states per eV and atom. With one relaxation time, the current's spin polarisation is 100%, in favour of the majority spin.", "The remaining notes are on the crystal's structure and ground state.", "The magnetic order is undecided, since the lowest states are too close to rank with confidence."]}, "run_times": {"this_property": ["r²SCAN single point with band energies, 5 runs (8 atoms, 864 k-points, spin-polarised): from 19 s (bands at 60 k-points) to 49 s (bands at 324 k-points) on 16 vCPUs (AMD EPYC), summing to 3.2 min.", "BoltzTraP2, band interpolation and Boltzmann transport, 3 runs (8 atoms, 4 bands): from 3 s (60 irreducible k-points) to 4 s (324 irreducible k-points) on 4 vCPUs (AMD EPYC), summing to 11 s.", "Together these used 52 vCPU-minutes."]}}